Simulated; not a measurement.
{"formula": "NaLiSe", "space_group": "Pnma", "property": "effective masses", "method": {"name": "r²SCAN without spin–orbit coupling or phonons, as the bare bands' conductivity masses, averaged over each edge's carriers at 300 K", "program": "The DFT code and BoltzTraP2 26.3.1", "known_error": "In our tests against HSE06 with spin–orbit coupling, r²SCAN's mean masses were 8% off for the electrons of 12 semiconductors and 13% off for the holes of nine, which were mostly too light."}, "notes": ["A carrier's mass is the harmonic mean over directions.", "The distance to the next band is the least at one k-point, among the states within 0.1 eV of the edge.", "The remaining notes are on the crystal's structure and ground state.", "The gap in r²SCAN is typically 20 to 30% too narrow, by our tests."], "values": {"electron_mass_mₑ": 0.27, "electron_masses_by_direction_mₑ": {"along c": 0.26, "along a": 0.27, "along b": 0.28}, "electron_density_of_states_mass_mₑ": 0.26, "effective_density_of_conduction_states_at_300_K_per_cm3": 3.4e+18, "conduction_bottom_at": "Γ", "distance_to_the_next_conduction_band_eV": 1.37, "hole_mass_mₑ": 1.2, "hole_masses_by_direction_mₑ": {"along a": 0.63, "along c": 1.9, "along b": 3.2}, "hole_density_of_states_mass_mₑ": 1.9, "effective_density_of_valence_states_at_300_K_per_cm3": 6.4e+19, "valence_top_at": "Γ", "distance_to_the_next_valence_band_eV": 0.0}, "structure": {"cell": {"a": 7.143, "b": 4.241, "c": 7.718}, "sites": [["Na", "4c", 0.0149, 0.25, 0.1833], ["Li", "4c", 0.1428, 0.25, 0.5715], ["Se", "4c", 0.2777, 0.25, 0.8926]], "relaxed_in": "r²SCAN", "starting_structure": "a calculated one from the Materials Project"}, "ground_state": {"method": "r²SCAN", "program": "dft", "energy_above_hull_meV_per_atom": 0, "magnetic_order": "none"}, "run_times": {"this_property": ["r²SCAN single point with band energies (12 atoms, 54 k-points, bands at 52 k-points): 11 s on 4 vCPUs (AMD EPYC).", "r²SCAN single point with band energies, 5 runs (12 atoms, 54 k-points): from 7 s (bands at 252 k-points) to 10 s (bands at 320 k-points) on 16 vCPUs (AMD EPYC), summing to 41 s.", "BoltzTraP2, band interpolation and Boltzmann transport (12 atoms, 6 bands, 567 irreducible k-points): 25 s on 4 vCPUs (AMD EPYC).", "Together these used 13 vCPU-minutes."]}}